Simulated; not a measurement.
{"formula": "BaLa3", "space_group": "R-3m", "property": "orbital make-up of the electronic states", "method": {"name": "r²SCAN, with Löwdin's projections of the states", "program": "our DFT code", "known_error": "In our tests on 61 crystals, our DFT code and VASP agreed within 0.05 eV on a centre and 1 point on a share nine times in ten, but another choice of orbitals often changes a share by 10 to 60% of itself, and typically moves a centre by 0.1 eV, or by 0.3 for an early metal's d and 0.7 for a metal's p."}, "notes": ["Our DFT code projects the states on free atoms' orbitals, made orthogonal by Löwdin's method, and our own script averages over energy, so counts and shares are approximate."], "caution": "The crystal's structure or ground state is in some doubt; see the notes after the results.", "structure": {"cell": {"a": 3.886, "c": 39.262}, "sites": [["Ba", "3a", 0, 0, 0], ["La", "3b", 0, 0, 0.5], ["La", "6c", 0, 0, 0.2435]], "relaxed_in": "r²SCAN", "starting_structure": "a calculated one from the Alexandria database"}, "values": {"filled_shells": null, "shares_at_the_fermi_level_percent": null}, "ground_state": {"method": "r²SCAN", "program": "our DFT code", "energy_above_hull_meV_per_atom": 81, "magnetic_order": "antiferromagnetic"}, "notes_on_the_results": {"notes": ["A run for this analysis departs from the ground state's: the energy differs by over 25 meV per atom. So one of the two isn't converged, or they are in different states. For that reason its figures, which follow, don't count as the crystal's values. Filled states per atom, of the shells that this analysis covers, with their centre, and in brackets their mean energies around the 10% and the 90% mark: Ba 5p, 5.9 electrons at −14.26 eV (−14.83 to −13.95); La 5d, 2.3 electrons at −0.76 eV (−1.42 to −0.15); La 4f, 0.1 electrons at −0.50 eV (−1.11 to −0.06). Energies are from the Fermi level, and states are counted down to −12 eV, or −17 for Ba 5p and La 5d. A shell may have gaps between its marks, and a little weight in a distant band can pull either one far out. The d shell of La is wide enough to take in part of its neighbours' states, so its count can be too high. The f shell of La is empty in the free atom, so what is counted in it is mixed in from other states, and depends much on the projection.", "A run for this analysis departs from the ground state's: the energy differs by over 25 meV per atom. So one of the two isn't converged, or they are in different states. For that reason its figures, which follow, don't count as the crystal's values. States at the Fermi level, per eV and per atom of each element: Ba 5d 0.878, La 5d 1.089 and La 4f 0.092. So the states there are 18% Ba 5d, 68% La 5d, 6% La 4f and 8% in other orbitals. The d shells of Ba and La are wide enough to take in part of their neighbours' states, so their shares can be too high. The f shell of La is empty in the free atom, so its share depends much on the projection. All the states, of both spins, per eV and atom: 1.207 at the Fermi level. Below it they average 1.467 over 0.3 eV and 1.583 over 1.5 eV, and above it 1.771 and 1.943. Within 1.5 eV of the Fermi level, and averaged over about 0.1 eV, that density is highest (3.11) at the upper end of that range. It is lowest (1.05) at the lower end of that range.", "The remaining notes are on the crystal's structure and ground state.", "Only some starts reach its moments, and DFT often gives such a metal moments that the real one lacks, so this one's may not be real.", "In its magnetic order, a distortion strains the crystal by up to 1.4% and shifts atoms by up to 0.04 Å, which is averaged out in the structure that is given."]}, "run_times": {"this_property": ["Our DFT code, r²SCAN single point with density of states, 8 runs (8 atoms, 2,890-point k-mesh for the density of states, spin-polarised): from 2.0 min (486 k-points) to 17 min (1,568 k-points) on 16 vCPUs, summing to 57 min.", "Of these, the runs added for the analysis of the shells (methods run: r²SCAN) used 4.2 vCPU-hours.", "Of these, the runs added for the analysis of the Fermi level (methods run: r²SCAN) used 11 vCPU-hours.", "A calculation may also rest on runs that weren't added for it."]}}